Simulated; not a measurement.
{"formula": "Ba2MnO4", "space_group": "Pnma", "property": "refractive index and optical absorption", "method": {"name": "r²SCAN+U by independent particles, moved to HSE06's gap, without excitons, local fields, phonons or spin–orbit coupling", "program": "dft", "known_error": "We have no test on magnets, and in our tests on 54 other crystals with direct gaps over 1.2 eV, it missed the refractive index measured below the gap by 3% on average."}, "notes": ["The onsets share the error of HSE06's gap. In our tests on 44 magnetic insulators of 3d metals, HSE06 missed the measured gap, mostly an edge of absorption, by 0.7 eV on average, and was usually too wide.", "Coordinates of k are in the reciprocal axes of the conventional cell.", "The remaining notes are on the crystal's structure and ground state.", "In our tests on oxides, the gap in r²SCAN with a U missed measured ones by 0.5 eV on average, and was about as often too wide as too narrow.", "r²SCAN+U can choose the wrong magnetic order, or give one to a crystal that really has none."], "caution": "Some of these results are doubtful; see the notes after them.", "values": {"refractive_index_at_long_wavelengths": 2.0, "electronic_permittivity": 3.99, "refractive_index_at_589_nm": 2.07, "refractive_index_at_589_nm_by_polarisation": {"along a": 2.12, "along b": 2.09, "along c": 2.0}, "birefringence_at_long_wavelengths": 0.098, "birefringence_at_589_nm": 0.118, "abbe_number": null, "onset_of_direct_absorption_at_1_per_μm_eV": 2.41, "onset_above_band_gap_eV": 0.04, "onset_of_direct_absorption_at_10_per_μm_eV": 4.08, "direct_absorption_at_589_nm_per_μm": 0, "efficiency_of_an_ideal_solar_cell_0.5_μm_thick_by_direct_absorption_percent": 7.9}, "structure": {"cell": {"a": 7.671, "b": 5.786, "c": 10.495}, "sites": [["Ba", "4c", -0.0003, 0.25, 0.1977], ["Ba", "4c", 0.1417, 0.25, 0.5826], ["Mn", "4c", 0.2119, 0.25, 0.9246], ["O", "4c", 0.3243, 0.25, 0.0789], ["O", "4c", 0.4831, 0.25, 0.6082], ["O", "8d", 0.2014, 0.5, 0.3582]], "relaxed_in": "r²SCAN+U (U = 1.7 eV on Mn)", "starting_structure": "a guess, made by putting other elements into another crystal's structure, and relaxing or resizing it with learned potentials"}, "ground_state": {"method": "r²SCAN+U", "program": "dft", "energy_above_hull_meV_per_atom": 89, "magnetic_order": "antiferromagnetic"}, "notes_on_the_results": {"notes": ["Every transition is moved up by 1.29 eV, which makes the least direct gap 2.37 eV, as in HSE06. That is also its band gap.", "The transition across r²SCAN+U's least direct gap, at the zone-boundary point k = (0, 0.5, 0.5), is forbidden or nearly so: its Kane energy 2|p|²/m is under 0.01 eV. No transition at that point up to 3.0 eV higher has a mean Kane energy of 1 eV.", "Some polarisation reaches 1 per μm at 2.38 eV, but from 2.58 to 3.05 eV none does, and only at 3.19 eV do they all. By axis, it is first reached at 3.10 eV along a, 2.38 eV along b and 3.09 eV along c. In between, the strongest absorption falls back to 0.40 per μm, at 2.98 eV.", "Up to 9 eV, the mean ε₂, smoothed by 0.1 eV, has 6 peaks, of which the lowest in energy and the most prominent are 0.73 at 3.7 eV, 1.9 at 5.3 eV, 4.6 at 6.6 eV and 4.4 at 7.4 eV.", "The mean index rises by 0.0254 from 656 to 486 nm, for an Abbe number of 42.1, which doesn't count, since the crystal absorbs at or near those wavelengths.", "Sunlight (AM1.5G) offers 7.9 mA/cm² above the band gap of 2.37 eV, of which a film 500 nm thick on a mirror, with no reflection at its front, absorbs 4.2. With only the radiative loss of a perfect absorber with that gap, a film's efficiency would be 7.9%. That is as uncertain as the absorption near the edge.", "The shift exceeds the gap that it corrects, so the strength of the absorption near the edge is uncertain. Where that absorption is strong, the index is uncertain too, even at long wavelengths. In a magnet one shift for all transitions is crude, and those within an ion's own shell, which colour many such crystals, are missing.", "A weaker band lies below the main absorption, and the onset at 1 per μm may be either's.", "The remaining notes are on the crystal's structure and ground state.", "Another structure of this formula, one from the Materials Project in space group I4/mmm, lies 62 meV per atom below the crystal."]}, "run_times": {"this_property": ["HSE06 single point with band energies (28 atoms, 18 k-points, bands at 6 k-points, spin-polarised): 1.7 min on 16 vCPUs (Intel Xeon).", "r²SCAN+U single point with independent-particle optics (28 atoms, 90 k-points, 45-point k-mesh for the optics, 273 bands, k·p interpolation between the k-points, spin-polarised): 3.6 min on 16 vCPUs (Intel Xeon).", "r²SCAN+U single point with independent-particle optics (28 atoms, 90 k-points, 1 k-point for the optics, 98 empty bands, spin-polarised): 3.0 min on 16 vCPUs (Intel Xeon).", "Together these used 2.2 vCPU-hours."]}}